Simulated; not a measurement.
{"formula": "IrPd2Bi4", "space_group": "C2/m", "property": "plasma frequency and Fermi velocity", "method": {"name": "r²SCAN", "program": "The DFT code and BoltzTraP2 26.3.1", "known_error": "In our tests on 28 metals, its plasma frequencies missed the measured ones by 13% in the median and were mostly too high, most of all in the magnets Fe and FeSn, at 1.7 and 2.6 times the measured."}, "notes": ["BoltzTraP2 interpolated the bands from 352 irreducible k-points. The sums over the Fermi surface are at 300 K, without spin–orbit coupling. The plasma frequency is Drude's, unscreened. All electrons are taken to have one mean free path λ, which isn't calculated. Correlations that make electrons heavier are left out."], "structure": {"cell": {"a": 13.267, "b": 4.181, "c": 7.062, "beta": 120.39}, "sites": [["Ir", "2a", 0, 0, 0], ["Pd", "4i", 0.2559, 0, 0.2751], ["Bi", "4i", 0.1129, 0, 0.457], ["Bi", "4i", 0.3752, 0, 0.0379]], "relaxed_in": "r²SCAN", "starting_structure": "a calculated one from the Alexandria database"}, "values": {"plasma_frequency_eV": 4.41, "rms_fermi_velocity_1e5_m_per_s": 6.49, "resistivity_times_mean_free_path_1e-16_ohm_m2": 17.8, "lowest_plasma_frequency_eV": 3.51, "highest_plasma_frequency_eV": 5.45, "resistivity_times_mean_free_path_along_best_axis_1e-16_ohm_m2": 12.3, "resistivity_times_mean_free_path_along_worst_axis_1e-16_ohm_m2": 26.3}, "ground_state": {"method": "r²SCAN", "program": "dft", "energy_above_hull_meV_per_atom": 52, "magnetic_order": "none"}, "notes_on_the_results": {"notes": ["The plasma frequency is 5.45 eV along b, 4.04 at 7° from c and 3.51 at 7° from the normal to the bc plane, with a root mean square of 4.41. On their own k-mesh, these sums have 0.43 states per eV and atom at the Fermi level.", "The resistivity times λ is 12.3 × 10⁻¹⁶ Ω m² along b, 20.0 along c and 26.3 normal to the bc plane, with a harmonic mean of 17.8."]}, "run_times": {"this_property": ["r²SCAN single point with band energies, 3 runs (7 atoms, 288 k-points): from 11 s (bands at 137 k-points) to 17 s (bands at 352 k-points) on 16 vCPUs (AMD EPYC), summing to 40 s.", "BoltzTraP2, band interpolation and Boltzmann transport, 2 runs (7 atoms, 6 bands): 7 s (137 irreducible k-points) and 8 s (352 irreducible k-points) on 4 vCPUs (AMD EPYC).", "Together these used 12 vCPU-minutes."]}}